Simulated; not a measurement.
{"formula": "PoS2", "space_group": "C2/m", "property": "spin–orbit splittings at the band edges", "method": {"name": "r²SCAN with spin–orbit coupling", "program": "dft", "known_error": "In our tests on 11 semiconductors with no atom heavier than tellurium, r²SCAN's split-off energies were typically 5% under the measured ones (in Carrier and Wei, arXiv:cond-mat/0403409), while its gaps are usually too narrow, and its spin splittings have had only one test against measurement (Sakano et al., arXiv:1205.3005)."}, "notes": ["The bands, and so the gap, were made self-consistent with spin–orbit coupling, with no atom moved.", "The crystal has an inversion, which with time reversal keeps every level twofold, so no band's spins are split.", "Coordinates of k are in the reciprocal axes of the conventional cell.", "The remaining notes are on the crystal's structure and ground state.", "Nearly all the compounds of Po from which the hull is built are copies of like elements' compounds, so a missing competing phase is likelier than usual.", "Without spin–orbit coupling, the gap in r²SCAN+rVV10 of a compound of Pb, Bi or Po can be far wider than the real one, as it is in PbTe and Bi₂Te₃.", "With spin–orbit coupling a gap in r²SCAN+rVV10 is usually too narrow, so it needn't be nearer the real one than the gap without."], "structure": {"cell": {"a": 8.216, "b": 3.912, "c": 5.029, "beta": 91.37}, "sites": [["Po", "2a", 0, 0, 0], ["S", "4i", 0.4047, 0, 0.358]], "relaxed_in": "r²SCAN+rVV10", "starting_structure": "a guess, made by putting other elements into another crystal's structure, with its cell estimated from like compounds, by learned potentials and a fit to DFT's volumes"}, "values": {"r²SCAN_gap_without_the_coupling_eV": 1.18, "r²SCAN_gap_with_the_coupling_eV": 0.84, "valence_top_at": "zone-boundary point k = (1, 0, 0)", "conduction_bottom_at": "zone-boundary point k = (1, 0, 0)", "valence_spin_splitting_meV": 0, "valence_spin_splitting_coefficient_α_eV_Å": 0, "conduction_spin_splitting_meV": 0, "conduction_spin_splitting_coefficient_α_eV_Å": 0}, "ground_state": {"method": "r²SCAN+rVV10", "program": "dft", "energy_above_hull_meV_per_atom": 11, "magnetic_order": "none"}, "notes_on_the_results": {"notes": ["Without the coupling, neither edge is a threefold level that lies clear of the other bands, so no split-off energy is given.", "The remaining notes are on the crystal's structure and ground state.", "The crystal's relaxation began in space group C2 with 3 atoms in the primitive cell, and ended within 0.03 Å of the higher symmetry of space group C2/m."]}, "run_times": {"this_property": ["r²SCAN single point, 2 runs (3 atoms): 5 s (120 k-points) and 11 s (480 k-points) on 4 vCPUs (Intel Xeon).", "r²SCAN single point with band energies, 3 runs (3 atoms, 120 k-points): from 6 s (bands at 45 k-points) to 15 s (bands at 197 k-points) on 4 vCPUs (Intel Xeon), summing to 30 s.", "r²SCAN+SOC single point with band energies (3 atoms, 120 k-points, with a search for the band edges over many further k-points): 74 s on 4 vCPUs (Intel Xeon).", "Together these used 8.0 vCPU-minutes."]}}